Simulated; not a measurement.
{"formula": "InRuF6", "space_group": "C2/m", "property": "magnetic ground state among collinear orders", "method": {"name": "r²SCAN+rVV10", "program": "dft", "known_error": "On insulators without a U in our tests, it told rightly whether a magnet has a net moment or is an antiferromagnet in 124 of 135, missed measured ordered moments by 0.4 μB on average, and gave an order to 9 of 22 that really have none. Its competing phases and elements may have used any of our builds. Put on one zero, their energies agreed within 0.13 meV per atom in nine of ten, but about one magnetic run in fifty ended in another state."}, "notes": ["The moments are spins alone, and a site's is that within a sphere whose radius is about 0.4 of its atom's shortest bond. That holds only a third to three quarters of a 4d or 5d ion's spin.", "A label such as F1 counts that element's sites, in the structure's order.", "Without a U, the gap in r²SCAN+rVV10 of a compound with moments on an open d shell can be several times too narrow."], "caution": "Some of these results are doubtful; see the notes after them.", "structure": {"cell": {"a": 5.159, "b": 8.061, "c": 5.157, "beta": 102.66}, "sites": [["In", "2a", 0, 0, 0], ["Ru", "2d", 0, 0.5, 0.5], ["F", "4i", 0.23, 0, 0.717], ["F", "8j", 0.2264, 0.3424, 0.7562]], "relaxed_in": "r²SCAN+rVV10", "starting_structure": "a calculated one from the Alexandria database"}, "values": {"magnetic_order": "antiferromagnetic", "kind_of_order_is_decided_in_this_method": true, "net_moment_μB_per_formula_unit": 0.0, "site_moments_μB": {"Ru": [0.65, -0.65], "F1": [0.03, -0.03]}, "list_of_orders": [{"order": "the ground state's order (spins opposed in half of the Ru–Ru pairs at 4.79 Å and all at 5.16 Å)", "energy_meV_per_magnetic_atom": -1.4}, {"order": "spins opposed in half of the Ru–Ru pairs at 4.79 Å and 3/4 at 5.16 Å", "energy_meV_per_magnetic_atom": -1.1}, {"order": "spins opposed in half of the Ru–Ru pairs at 4.79 Å and half at 5.16 Å", "energy_meV_per_magnetic_atom": -0.8}, {"order": "spins opposed in none of the Ru–Ru pairs at 4.79 Å and half at 5.16 Å", "energy_meV_per_magnetic_atom": -0.8}, {"order": "spins opposed in all of the Ru–Ru pairs at 4.79 Å and half at 5.16 Å", "energy_meV_per_magnetic_atom": -0.7}, {"order": "parallel spins", "energy_meV_per_magnetic_atom": 0}]}, "ground_state": {"method": "r²SCAN+rVV10", "program": "dft", "energy_above_hull_meV_per_atom": 75}, "notes_on_the_results": {"notes": ["By their coarse meshes of k-points, the list's energies can be several meV off.", "Spins are opposed in half of the Ru–Ru pairs at 4.79 Å and in all at 5.16 Å. The spins form alternating (1 1 −1) layers, 3.6 Å apart.", "This is the lowest state found from 12 collinear starts. The list's distances and energies, per Ru, are from rougher runs with fewer k-points, on the structure relaxed from parallel spins. With the full k-points, and relaxed only where that promised a gain, this state lies 1.4 meV per Ru below parallel spins. Relaxing this order promised next to no gain, so its structure is the one to which the parallel start relaxed. The list leaves out further states, from +0.1 up.", "The ground state leaves out spin–orbit coupling, which is strong on Ru, and can change or remove the moments, and with them the order and any gap."]}}